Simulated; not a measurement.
{"material": "Ag(001) on Y₂Si₂O₇(110) (thortveitite structure)", "family": "metal films on oxides and halides", "design": {"metal": "Ag(001)", "substrate": "Y2Si2O7(110)"}, "interface": "Ag(001) on Y₂Si₂O₇(110) (thortveitite structure)", "metal_structure": "fcc", "model": "A clean film on a clean face, at 0 K. It is strained to a common cell with at least six of its atoms to a layer, and never to a smaller one or a multiple of that, even where the two lattices match, so it usually meets the face at many different sites. The work of adhesion is the work to part them, or twice the metal's surface energy if that is less. The contact angle follows from it by the Young–Dupré equation.", "method": "r²SCAN+rVV10 with PAW at 450 eV, in the DFT code. The learned potential PET-MAD searched for the face's reconstruction and the film's placing, and DFT relaxed the lowest that it found, with the ceramic's lower half held and the film's outer layers rigid. There is no dipole correction. Each material's crystal and surface energy, and an insulator's band edges, were calculated once beforehand, and aren't among this design's timed runs.", "check_against_measurements": {"summary": "The work of adhesion was compared with published wetting, mostly read at second hand (Harding 1970, Ogino 1973, Li 1992, Gladkikh 2015, and others). Nearly all is of liquid drops, whose works were divided by 0.78, the median ratio of the liquids' measured tensions to the calculated surface energies. On 46 pairs, changes were 0.73 J/m² off, against 0.84 for predicting none, but changes of substrate alone were no better than predicting none, and Fe, Co and Ni on silica came out about 1 J/m² too low. So the least change is supported only for a change of metal. A single contact angle, fitted to all pairs, does better, at 0.60. Pairs that reacted in the laboratory were left out, though some are allowed here, such as Ti on MgO. The angle was not scored, and the height and the barrier are unchecked. Three pairs that were found later, on Y₂O₃ and BaTiO₃, were missed by 0.4 to 0.6 J/m², and leave those figures nearly as they are. Only 16 of the listed crystals were compared, so the rest are unchecked, as are films of Sb, Bi and compounds.", "properties": {"work of adhesion": {"bar": "missed, with an error in a change of 0.73 J/m² where at most 0.45 was allowed, and 73% of signs right where 80% were needed", "least_change_taken_as_resolved": "0.8 J/m²"}}, "failed": {"a work of adhesion's change between two substrates": "an error in a change of 0.68 J/m², against a bar of 0.45 and 0.60 for predicting no change"}}, "work_of_adhesion_J_per_m2": 0.73, "work_to_part_J_per_m2": 0.73, "work_to_part_before_sides_relax_J_per_m2": 0.77, "work_to_part_by_PET_MAD_J_per_m2": 0.47, "given_back_as_sides_relax_J_per_m2": {"film": 0.01, "ceramic": 0.03}, "contact_angle_degrees": 116, "metal_surface_energy_J_per_m2": 1.29, "ceramic_surface_energy_mean_of_both_faces_J_per_m2": 1.31, "first_layer_above_highest_ceramic_atom_angstrom": 2.34, "first_layer_to_nearest_ceramic_atom": {"Ag–O": {"least_angstrom": 2.39, "mean_angstrom": 2.83, "film_atoms": 10, "film_atoms_near_the_least": 6, "near_means_within_angstrom": 0.35}, "Ag–Y": {"least_angstrom": 3.17, "mean_angstrom": 3.45, "film_atoms": 10, "film_atoms_near_the_least": 6, "near_means_within_angstrom": 0.35}, "Ag–Si": {"least_angstrom": 3.54, "mean_angstrom": 3.87, "film_atoms": 10, "film_atoms_near_the_least": 6, "near_means_within_angstrom": 0.35}}, "in_the_top_angstrom_of_a_cell_of_the_bare_face": "2 O, 1 Y and 1 Si", "area_angstrom2": 79.3, "film_principal_strains": [-0.0008, -0.0442], "angle_as_laid_between_film_shortest_in_plane_bond_and_face_shortest_repeat_degrees": 0.0, "k_mesh": [3, 3, 1], "electron_barrier_with_HSE06_edges_eV": 2.49, "ceramic_HSE06_gap_on_its_mesh_eV": 6.62, "barrier_range_over_the_middle_atoms_eV": 0.37, "barrier_definition": "The bulk's HSE06 conduction edge, lined up on the electrostatic potential at the slab's middle atoms, less the slab's r²SCAN+rVV10 Fermi level. The range is the span of those atoms' line-ups. That span is between single sites of a thin, relaxed slab, and isn't the mean's error. In 173 test designs the innermost atoms alone moved the mean by at most about 0.25 eV.", "bulk_HSE06_and_r2SCAN_edges_seconds_on_16_CPUs": 20, "crystals": ["Y₂Si₂O₇ is indexed in C2/m, with a = 6.875 Å, b = 8.963 Å, c = 4.717 Å, β = 101.7°, as DFT relaxed it. It started from the Crystallography Open Database's entry 2013549, which PET-MAD relaxed first."], "structure_relaxed_by_PET_MAD": {"cell_angstrom": [[-5.416, 5.605, 0.0], [-8.735, -5.605, 0.0], [0.0, 0.0, 29.318]], "elements": ["O", "O", "O", "O", "O", "O", "Y", "Y", "Y", "Si", "Si", "Si", "O", "O", "O", "O", "O", "O", "O", "O", "O", "Si", "Si", "Si", "Y", "Y", "Y", "O", "O", "O", "O", "O", "O", "O", "O", "O", "O", "O", "O", "Y", "Y", "Y", "Si", "Si", "Si", "O", "O", "O", "O", "O", "O", "O", "O", "O", "Si", "Si", "Si", "Y", "Y", "Y", "O", "O", "O", "O", "O", "O", "Ag", "Ag", "Ag", "Ag", "Ag", "Ag", "Ag", "Ag", "Ag", "Ag", "Ag", "Ag", "Ag", "Ag", "Ag", "Ag", "Ag", "Ag", "Ag", "Ag", "Ag", "Ag", "Ag", "Ag", "Ag", "Ag", "Ag", "Ag", "Ag", "Ag", "Ag", "Ag", "Ag", "Ag", "Ag", "Ag", "Ag", "Ag", "Ag", "Ag"], "positions_angstrom": [[-7.64, 3.027, 5.726], [-11.657, -2.577, 5.726], [-6.94, -2.577, 5.726], [-4.449, 0.73, 5.5], [-8.467, -4.874, 5.5], [-9.166, 0.73, 5.5], [-1.251, -0.68, 6.073], [-10.685, -0.68, 6.073], [-5.968, -0.68, 6.073], [-8.317, 1.747, 6.428], [-3.6, 1.747, 6.428], [-7.618, -3.858, 6.428], [-7.196, 0.748, 7.148], [-2.479, 0.748, 7.148], [-11.913, 0.748, 7.148], [-9.236, 2.3, 7.691], [-4.519, 2.3, 7.691], [-8.536, -3.304, 7.691], [-6.013, 4.511, 8.093], [-10.031, -1.093, 8.093], [-5.314, -1.093, 8.093], [-5.144, 3.315, 8.805], [-9.162, -2.289, 8.805], [-4.444, -2.289, 8.805], [-6.802, 0.303, 9.303], [-2.085, 0.303, 9.303], [-11.519, 0.303, 9.303], [-3.272, -1.587, 9.692], [-3.972, 4.018, 9.692], [-7.989, -1.587, 9.692], [-6.093, 2.366, 9.723], [-10.11, -3.239, 9.723], [-5.394, -3.239, 9.723], [-8.231, 1.021, 10.893], [-3.509, 1.02, 10.895], [-7.52, -4.583, 10.877], [-6.378, 5.036, 11.085], [-10.393, -0.582, 11.085], [-5.677, -0.568, 11.102], [-7.543, 3.107, 11.367], [-11.562, -2.499, 11.37], [-6.845, -2.498, 11.38], [-9.157, 0.109, 11.876], [-4.43, 0.113, 11.886], [-13.872, 0.127, 11.863], [-3.558, -1.054, 12.637], [-13.014, -1.038, 12.632], [-8.283, -1.054, 12.631], [-4.963, 1.214, 12.981], [-9.005, -4.336, 12.907], [-9.728, 1.192, 12.963], [-7.061, 2.691, 13.519], [-11.108, -2.91, 13.544], [-6.345, -2.869, 13.553], [-5.919, 1.726, 14.211], [-9.935, -3.877, 14.181], [-10.642, 1.722, 14.22], [-2.812, -1.463, 14.662], [-12.297, -1.454, 14.657], [-7.568, -1.447, 14.669], [-9.751, 2.67, 15.178], [-5.122, 2.725, 15.209], [-9.102, -2.894, 15.156], [-6.547, 0.434, 14.936], [-1.754, 0.403, 14.906], [-11.312, 0.447, 14.942], [-11.79, 8.602, 17.464], [-9.068, 5.797, 17.566], [-9.206, 3.004, 17.524], [-11.902, 5.774, 17.45], [-12.041, 2.996, 17.607], [-12.135, 0.19, 17.498], [-14.717, 5.797, 17.532], [-14.881, 3.012, 17.483], [-6.245, 5.792, 17.422], [-8.955, 8.594, 17.612], [-4.909, 4.423, 19.615], [-7.574, 7.181, 19.638], [-7.707, 4.377, 19.611], [-10.444, 7.206, 19.637], [-10.551, 4.409, 19.638], [-10.662, 1.587, 19.654], [-13.244, 7.2, 19.597], [-13.389, 4.408, 19.642], [-13.514, 1.592, 19.606], [-16.206, 4.388, 19.629], [-11.779, 8.603, 21.78], [-9.071, 5.801, 21.78], [-9.193, 2.998, 21.78], [-11.901, 5.801, 21.78], [-12.023, 2.998, 21.78], [-12.145, 0.196, 21.78], [-14.731, 5.801, 21.78], [-14.853, 2.998, 21.78], [-6.241, 5.801, 21.78], [-8.949, 8.603, 21.78], [-4.887, 4.4, 23.818], [-7.595, 7.202, 23.818], [-7.717, 4.4, 23.818], [-10.425, 7.202, 23.818], [-10.547, 4.4, 23.818], [-10.669, 1.597, 23.818], [-13.255, 7.202, 23.818], [-13.377, 4.4, 23.818], [-13.499, 1.597, 23.818], [-16.207, 4.4, 23.818]]}, "structure_relaxed_by_DFT": {"cell_angstrom": [[-5.416, 5.605, 0.0], [-8.735, -5.605, 0.0], [0.0, 0.0, 29.318]], "elements": ["O", "O", "O", "O", "O", "O", "Y", "Y", "Y", "Si", "Si", "Si", "O", "O", "O", "O", "O", "O", "O", "O", "O", "Si", "Si", "Si", "Y", "Y", "Y", "O", "O", "O", "O", "O", "O", "O", "O", "O", "O", "O", "O", "Y", "Y", "Y", "Si", "Si", "Si", "O", "O", "O", "O", "O", "O", "O", "O", "O", "Si", "Si", "Si", "Y", "Y", "Y", "O", "O", "O", "O", "O", "O", "Ag", "Ag", "Ag", "Ag", "Ag", "Ag", "Ag", "Ag", "Ag", "Ag", "Ag", "Ag", "Ag", "Ag", "Ag", "Ag", "Ag", "Ag", "Ag", "Ag", "Ag", "Ag", "Ag", "Ag", "Ag", "Ag", "Ag", "Ag", "Ag", "Ag", "Ag", "Ag", "Ag", "Ag", "Ag", "Ag", "Ag", "Ag", "Ag", "Ag"], "positions_angstrom": [[-7.64, 3.027, 5.726], [-11.657, -2.577, 5.726], [-6.94, -2.577, 5.726], [-4.449, 0.73, 5.5], [-8.467, -4.874, 5.5], [-9.166, 0.73, 5.5], [-1.251, -0.68, 6.073], [-10.685, -0.68, 6.073], [-5.968, -0.68, 6.073], [-8.317, 1.747, 6.428], [-3.6, 1.747, 6.428], [-7.618, -3.858, 6.428], [-7.196, 0.748, 7.148], [-2.479, 0.748, 7.148], [-11.913, 0.748, 7.148], [-9.236, 2.3, 7.691], [-4.519, 2.3, 7.691], [-8.536, -3.304, 7.691], [-6.013, 4.511, 8.093], [-10.031, -1.093, 8.093], [-5.314, -1.093, 8.093], [-5.144, 3.315, 8.805], [-9.162, -2.289, 8.805], [-4.444, -2.289, 8.805], [-6.802, 0.303, 9.303], [-2.085, 0.303, 9.303], [-11.519, 0.303, 9.303], [-3.272, -1.587, 9.692], [-3.972, 4.018, 9.692], [-7.989, -1.587, 9.692], [-6.093, 2.366, 9.723], [-10.11, -3.239, 9.723], [-5.394, -3.239, 9.723], [-8.238, 1.02, 10.86], [-3.515, 1.021, 10.867], [-7.526, -4.581, 10.848], [-6.379, 5.035, 11.065], [-10.393, -0.585, 11.065], [-5.678, -0.569, 11.082], [-7.549, 3.103, 11.368], [-11.564, -2.502, 11.376], [-6.848, -2.5, 11.387], [-9.16, 0.116, 11.857], [-4.434, 0.118, 11.87], [-13.876, 0.133, 11.845], [-3.559, -1.045, 12.617], [-13.014, -1.027, 12.612], [-8.284, -1.04, 12.615], [-4.973, 1.238, 12.943], [-9.014, -4.309, 12.866], [-9.738, 1.227, 12.912], [-7.08, 2.686, 13.498], [-11.124, -2.912, 13.534], [-6.355, -2.866, 13.544], [-5.925, 1.736, 14.188], [-9.935, -3.868, 14.16], [-10.636, 1.732, 14.198], [-2.81, -1.455, 14.651], [-12.303, -1.438, 14.651], [-7.568, -1.436, 14.665], [-9.738, 2.676, 15.15], [-5.134, 2.748, 15.173], [-9.101, -2.882, 15.128], [-6.538, 0.443, 14.921], [-1.736, 0.404, 14.882], [-11.289, 0.448, 14.916], [-11.781, 8.607, 17.462], [-9.071, 5.786, 17.551], [-9.207, 2.99, 17.513], [-11.898, 5.778, 17.451], [-12.032, 3.003, 17.592], [-12.136, 0.19, 17.5], [-14.722, 5.781, 17.52], [-14.868, 3.006, 17.473], [-6.249, 5.782, 17.429], [-8.946, 8.596, 17.6], [-4.906, 4.417, 19.588], [-7.574, 7.179, 19.592], [-7.709, 4.371, 19.572], [-10.444, 7.198, 19.593], [-10.549, 4.405, 19.613], [-10.661, 1.585, 19.604], [-13.246, 7.194, 19.57], [-13.387, 4.402, 19.599], [-13.515, 1.586, 19.579], [-16.202, 4.386, 19.603], [-11.78, 8.598, 21.699], [-9.072, 5.796, 21.699], [-9.194, 2.993, 21.699], [-11.902, 5.796, 21.699], [-12.024, 2.993, 21.699], [-12.147, 0.191, 21.699], [-14.733, 5.796, 21.699], [-14.855, 2.993, 21.699], [-6.242, 5.796, 21.699], [-8.95, 8.598, 21.699], [-4.888, 4.395, 23.737], [-7.596, 7.197, 23.737], [-7.718, 4.395, 23.737], [-10.426, 7.197, 23.737], [-10.548, 4.395, 23.737], [-10.67, 1.592, 23.737], [-13.256, 7.197, 23.737], [-13.379, 4.395, 23.737], [-13.501, 1.592, 23.737], [-16.209, 4.395, 23.737]]}, "run_times": ["search of a film's placings with PET-MAD (106 atoms): 78 s on 16 vCPUs (AMD EPYC).", "r²SCAN+rVV10 relaxation of a slab, 5 runs (40 to 106 atoms): 69 to 238 s each on 16 vCPUs (AMD EPYC).", "r²SCAN+rVV10 levels of a slab (106 atoms): 69 s on 16 vCPUs (AMD EPYC)."]}